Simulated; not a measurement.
{"title": "La dissolved in HfN", "series": ["Guests in HfN, on the Hf site", "La in conducting nitrides, on a metal's site"], "method": "Plane-wave PAW DFT in our DFT code, in a neutral periodic cell of the ideal crystal, of fixed size, at 0 K, with no zero-point energy or spin–orbit coupling. The learned potential PET-OMat-S 1.0 proposed starting structures, and gives none of the values. r²SCAN relaxed them with quicker settings: a 2×2×2 k-mesh, a smearing of 0.2 eV, coarser grids, larger cores for a host's late metals, and plane waves that fade out around 390 eV. r²SCAN's energies are single points at those structures, on a 6×6×6 mesh (interpolated from a coarser one) with that cutoff at 510 eV and a search for lower electronic and magnetic states, and are extrapolated from a smearing of 0.1 eV to none. PBEsol, RPBE and optB86b-vdW gave single points on the coarse mesh, with spin only where r²SCAN has moments and with those structures stretched to each one's own lattice, and take r²SCAN's correction for the mesh.", "definitions": "A solution energy is that of putting one guest atom in the crystal, and is positive where that costs energy. The guest comes from double hexagonal close-packed La. A removed host atom goes to a reservoir at either of two limits. Each is where the host meets that pure element (hexagonal close-packed Hf; N₂ gas) or, if that comes first, where the other element's vacancies cost nothing. Each method has its own limits, which are named as in r²SCAN. These are outer bounds, which ignore antisites, the host's other compounds and any that the guest would form. A relaxation volume is by how much the defect would swell a free crystal, from the cell's pressure. The strain energy is roughly what that swelling would take off the solution energy, and hasn't been taken off. A route's highest saddle includes the making of any vacancy, and so is its activation energy in equilibrium, along its easiest direction. Routes and sites that aren't listed aren't compared, and may be lower.", "known_errors": "These solution energies haven't been checked against measurements. In compounds, activation energies were on average 51% off the measured ones, and 9 of 10 were too high. That misses our mark for the values. In tests, a final mesh 1.6 times as dense moved 9 solution energies by 0.03 eV on average (0.9% of their size, and 0.06 eV at most). Cells of twice the size moved 15 solution energies by 0.05 eV on average (1.4% of their size, and 0.19 eV at most). VASP in our DFT code's place moved 9 solution energies by 0.01 eV on average (0.3% of their size, and 0.03 eV at most).", "host": {"name": "HfN", "structure": "rock salt", "space_group": "Fm-3m (225)", "r²SCAN lattice constants, Å": [4.526, 4.526, 4.526], "r²SCAN bulk modulus, GPa": 282, "supercell": "128 sites, at least 12.8 Å from their images", "formation energy, eV per atom": {"r²SCAN": -1.88, "PBEsol": -1.88, "RPBE": -1.46, "optB86b-vdW": -1.88}, "r²SCAN mean Bader charges, e": {"Hf": 2.02, "N": -2.02}, "r²SCAN chemical potentials, in eV from the pure elements'": {"Hf-rich (where N vacancies cost nothing)": {"Hf": -0.43, "N": -3.33}, "N-rich (where Hf vacancies cost nothing)": {"Hf": -1.31, "N": -2.44}}}, "sites": {"on the Hf site": {"solution energy, eV": {"against pure Hf": {"r²SCAN": 2.03, "PBEsol": 2.15, "RPBE": 1.74, "optB86b-vdW": 1.97}, "Hf-rich (where N vacancies cost nothing)": {"r²SCAN": 1.61, "PBEsol": 1.8, "RPBE": 1.37, "optB86b-vdW": 1.66}, "N-rich (where Hf vacancies cost nothing)": {"r²SCAN": 0.72, "PBEsol": -0.1, "RPBE": 0.6, "optB86b-vdW": 0.0}}, "agreement": "r²SCAN, PBEsol, RPBE and optB86b-vdW put its value against pure Hf from 1.74 to 2.15 eV, a spread of 20% of r²SCAN's value.", "in r²SCAN": {"guest's nearest atoms' distances, Å": {"N": [2.44, 2.44, 2.44, 2.44, 2.44, 2.44]}, "guest's Bader charge, e": 1.34, "guest's Bader volume, Å³": 16.4, "guest's moment, μB": 0.0, "relaxation volume, Å³": 11.2, "those distances in the perfect crystal, Å": {"N": [2.26, 2.26, 2.26, 2.26, 2.26, 2.26]}, "guest's distance from the site, Å": 0.0, "largest move of a host atom, Å": 0.17, "strain energy of the fixed cell, eV": 0.07, "atoms around the guest (x y z from it, Å)": "N 0.00 -2.44 0.00; N 0.00 0.00 2.44; N -2.44 0.00 0.00; N 0.00 2.44 0.00; N 2.44 0.00 0.00; N 0.00 0.00 -2.44; Hf 0.00 2.28 -2.28; Hf 2.28 0.00 -2.28; Hf -2.28 2.28 0.00; Hf -2.28 0.00 2.28; Hf 0.00 -2.28 2.28; Hf 2.28 -2.28 0.00; Hf 2.28 2.28 0.00; Hf -2.28 -2.28 0.00; Hf -2.28 0.00 -2.28; Hf 2.28 0.00 2.28; Hf 0.00 -2.28 -2.28; Hf 0.00 2.28 2.28"}}}, "compared": {"Hf-rich (where N vacancies cost nothing)": {"each route's highest saddle over the guest on its lowest site, eV": {"by Hf vacancies": {"r²SCAN": 5.31, "PBEsol": 6.48, "RPBE": 4.89, "optB86b-vdW": 6.13}}}, "N-rich (where Hf vacancies cost nothing)": {"each route's highest saddle over the guest on its lowest site, or in a pair with a vacancy where that lies lower, eV": {"by Hf vacancies": {"r²SCAN": 4.46, "PBEsol": 4.62, "RPBE": 4.16, "optB86b-vdW": 4.5}}, "such a pair's depth under the lowest site, with its vacancy paid for and with no clusters, eV": {"on Hf sites": {"r²SCAN": 0.04, "PBEsol": 0.03, "RPBE": 0.03, "optB86b-vdW": 0.03}}}}, "run_times": ["r²SCAN relaxation of the perfect supercell, in our DFT code (128 atoms): 129 s on 16 vCPUs (AMD EPYC).", "r²SCAN single points at the full cutoff, on the fine mesh with a search for lower electronic states, and on the coarse mesh, in our DFT code, 2 runs (128 atoms): 49 s each on one H100.", "single points in PBEsol, RPBE, optB86b-vdW, in our DFT code (128 atoms): 206 s on 8 vCPUs (AMD EPYC).", "relaxations of a reference crystal or molecule in each functional, in our DFT code, 8 runs (2 to 4 atoms): 8 to 32 s each on 8 vCPUs (AMD EPYC).", "a search for single sites' forms with the learned potential PET-OMat-S 1.0, which only proposes structures (128 atoms): 64 s on 4 vCPUs (AMD EPYC).", "r²SCAN relaxations of one site, in our DFT code (128 atoms): 183 s on 8 vCPUs (AMD EPYC 9755).", "single points in PBEsol, RPBE, optB86b-vdW, in our DFT code (128 atoms): 13 s on one H100."]}